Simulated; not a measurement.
{"formula": "CsRb4CuSb2", "space_group": "R-3m", "property": "orbital make-up of the electronic states", "method": {"name": "r²SCAN+rVV10, with Löwdin's projections of the states", "program": "our DFT code", "known_error": "In our tests on 61 crystals, our DFT code and VASP agreed within 0.05 eV on a centre and 1 point on a share nine times in ten, but another choice of orbitals often changes a share by 10 to 60% of itself, and typically moves a centre by 0.1 eV, or by 0.3 for an early metal's d and 0.7 for a metal's p."}, "notes": ["Our DFT code projects the states on free atoms' orbitals, made orthogonal by Löwdin's method, and our own script averages over energy, so counts and shares are approximate.", "A shell's centre is the mean energy of the middle 80% of its filled states, over all its element's atoms, and its marks are the means around their 10% and 90% points. Its count includes its share of the bonds, so a formally empty shell has one too.", "The shares of the highest filled and the lowest empty state are means over any states that are degenerate with them. Those within 0.3 eV can differ, since a flatter band nearby can outweigh that state.", "The empty d shell of Cs isn't projected on, so the other atoms' shares take in part of that weight.", "These states are calculated without spin–orbit coupling, which would split Cs 5p, Rb 4p and Sb 5p.", "The remaining notes are on the crystal's structure and ground state.", "The gap in r²SCAN+rVV10 is typically 20 to 30% too narrow, by our tests."], "caution": "Some of these results are doubtful; see the notes after them.", "values": {"filled_shells": {"Cs 5p": {"electrons_per_atom": 6.0, "centre_eV": -10.28, "lower_mark_eV": -10.4, "upper_mark_eV": -10.2}, "Rb 4p": {"electrons_per_atom": 6.0, "centre_eV": -12.4, "lower_mark_eV": -12.7, "upper_mark_eV": -12.2}, "Cu 3d": {"electrons_per_atom": 9.8, "centre_eV": -1.9, "lower_mark_eV": -2.3, "upper_mark_eV": -1.3}, "Sb 5s": {"electrons_per_atom": 1.7, "centre_eV": -7.94, "lower_mark_eV": -8.2, "upper_mark_eV": -6.9}, "Sb 5p": {"electrons_per_atom": 4.7, "centre_eV": -0.94, "lower_mark_eV": -2.5, "upper_mark_eV": -0.2}}, "shares_within_0.3_eV_of_the_valence_band_top_percent": {"Sb 5p": 75, "Cu 3d": 14, "the rest": 11}, "shares_within_0.3_eV_of_the_conduction_band_bottom_percent": {"Sb 5s": 24, "Sb 5p": 8, "Cu 3d": 5, "the rest": 63}, "shares_of_the_highest_filled_state_percent": {"Sb 5p": 81, "Cu 3d": 13, "the rest": 6}, "shares_of_the_lowest_empty_state_percent": {"Sb 5s": 27, "Cu 3d": 6, "Sb 5p": 2, "the rest": 66}}, "structure": {"cell": {"a": 6.162, "c": 28.793}, "sites": [["Cs", "3a", 0, 0, 0], ["Rb", "6c", 0, 0, 0.14], ["Rb", "6c", 0, 0, 0.2834], ["Cu", "3b", 0, 0, 0.5], ["Sb", "6c", 0, 0, 0.4141]], "relaxed_in": "r²SCAN+rVV10", "starting_structure": "a calculated one from the Open Quantum Materials Database"}, "ground_state": {"method": "r²SCAN+rVV10", "program": "our DFT code", "energy_above_hull_meV_per_atom": 5, "magnetic_order": "none"}, "notes_on_the_results": {"notes": ["Energies are from the valence-band top, and states are counted down to −12 eV, or −17 for Cs 5p, Rb 4p, Sb 5s and Sb 5p. A shell may have gaps between its marks, so its centre is a mean and needn't be a level. Weight in a distant band can pull a mark far out, and the centre too.", "The highest energy at which Cs 5p holds most of the states is −10.22 eV, and the next band begins 1.90 eV above that. The highest energy at which Rb 4p holds most of the states is −12.17 eV, and the next band begins 1.80 eV above that.", "The rest of the states lies in shells that aren't named, such as most elements' outer s, or in no orbital, as between the atoms. At the conduction-band bottom it is so large that the named shells are a poor description. Most metals' empty p shells aren't projected on, so their neighbours' counts and shares take in part of that weight."]}, "run_times": {"this_property": ["Our DFT code, r²SCAN+rVV10 single point with density of states (8 atoms, 5×5×5 k-mesh, 11×11×11 k-mesh for the density of states): 47 s on 16 vCPUs (Intel Xeon)."]}}